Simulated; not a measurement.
{"formula": "Ba2Ni3", "space_group": "P-3m1", "property": "Bader charges", "method": {"name": "r²SCAN+rVV10, with Bader's analysis of the density", "program": "our DFT code", "known_error": "In our tests on over 100 crystals, our DFT code's and VASP's mean charges of an element differed by 0.01 e in the median, and by about 0.3 e at most, in perchlorates, where our DFT code's match a calculation with all the electrons."}, "notes": ["Sites are numbered by element in the order of the structure's list, and are given only where an element's atoms differ by 0.05 e or more.", "A Bader charge is not an oxidation state: in a salt it's usually smaller, and in an alloy it also counts how the atoms share the space.", "Our own script averages the atoms' charges, and gives any maximum of the density on a bond between two like atoms of a non-metal or metalloid to those atoms.", "Electrons between the atoms, as in an electride, count as an atom's unless the density has a maximum there."], "caution": "The crystal's structure or ground state is in some doubt; see the notes after the results.", "structure": {"cell": {"a": 4.142, "c": 9.151}, "sites": [["Ba", "2d", "1/3", "2/3", 0.2684], ["Ni", "1a", 0, 0, 0], ["Ni", "2d", "1/3", "2/3", 0.9695]], "relaxed_in": "r²SCAN+rVV10", "starting_structure": "a calculated one from the Open Quantum Materials Database"}, "values": {"mean_charges_e": {"Ba": 0.75, "Ni": -0.46}, "charges_of_unlike_sites_e": {"Ni1": -0.43, "Ni2": -0.48}, "mean_basin_volumes_Å3": {"Ba": 41.6, "Ni": 16.4}, "electrons_outside_the_atoms_per_formula_unit": 0.12}, "ground_state": {"method": "r²SCAN+rVV10", "program": "our DFT code", "energy_above_hull_meV_per_atom": 0, "magnetic_order": "ferromagnetic", "kind_of_order_is_decided_in_this_method": false}, "notes_on_the_results": {"notes": ["The density has maxima away from the nuclei, whose 0.12 electrons per formula unit belong to no atom.", "The basins leave out 3% of the cell, where the density is under 0.001 electrons per bohr³ or belongs to no atom.", "The remaining notes are on the crystal's structure and ground state.", "The magnetic order is undecided, since the lowest states are too close to rank with confidence. DFT often gives a metal weak moments that the real one lacks, so this one's may not be real."]}, "run_times": {"this_property": ["Our DFT code, r²SCAN+rVV10 single point with Bader charges (5 atoms, 882 k-points, spin-polarised): 23 s on 16 vCPUs (AMD EPYC)."]}}